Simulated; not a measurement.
{"formula": "Cu3Mn3S8", "space_group": "R-3m", "property": "band gap", "method": {"name": "HSE06, without phonons or spin–orbit coupling", "program": "dft", "known_error": "In our tests HSE06 and r²SCAN disagreed on which magnets are half-metals, as on Co₂MnSi and Co₂FeSi, and we have no test of one spin's gap against measurement."}, "notes": ["HSE06 exaggerates a metal's splitting of the spins, and can make a half-metal of one that really has no such gap, or no moments.", "The calculation keeps the crystal's symmetry, so it could miss a gap that needs orbitals or charges to order, or atoms to pair.", "The remaining notes are on the crystal's structure and ground state.", "Without a U, r²SCAN can turn an insulating sulfide or selenide with moments into a metal, as r²SCAN did GaV₄S₈ in our tests, though most such metals had no gap in HSE06 either.", "r²SCAN can give a metal moments that are too large, or that the real one lacks, and can choose the wrong order."], "values": {"band_gap_eV": 0.0, "gap_of_one_spin_eV": 1.51}, "structure": {"cell": {"a": 6.929, "c": 17.046}, "sites": [["Cu", "3a", 0, 0, 0], ["Cu", "6c", 0, 0, 0.3789], ["Mn", "9d", 0.5, 0, 0.5], ["S", "6c", 0, 0, 0.2442], ["S", "18h", 0.156, 0.844, 0.0879]], "relaxed_in": "r²SCAN", "starting_structure": "a calculated one from the Alexandria database"}, "ground_state": {"method": "r²SCAN", "program": "dft", "energy_above_hull_meV_per_atom": 23, "band_gap_eV": 0.0, "magnetic_order": "ferrimagnetic"}, "notes_on_the_results": {"notes": ["It is a half-metal in HSE06: the minority spin has a gap of 1.51 eV, with the Fermi level about 0.4 eV above the gap's lower edge.", "In r²SCAN it isn't a half-metal."]}, "run_times": {"this_property": ["HSE06 single point with band energies, 2 runs (14 atoms, 4×4×4 k-mesh, bands at 5 k-points, spin-polarised): 2.4 to 3.2 min each on 16 vCPUs (AMD EPYC).", "PBEsol+U single point, 6 runs (14 atoms, 16 k-points, spin-polarised): 6 to 26 s each on 4 vCPUs, summing to 78 s.", "PBEsol+U search for the lowest filling of the orbitals (14 atoms, 16 k-points, spin-polarised, light settings): 92 s on 4 vCPUs (Intel Xeon 6975P-C).", "Together these used 1.7 vCPU-hours."]}}